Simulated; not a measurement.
{"formula": "Sm3Rh4Sn13", "space_group": "Pm-3n", "property": "plasma frequency and Fermi velocity", "method": {"name": "r²SCAN", "program": "Our DFT code and BoltzTraP2 26.3.1", "known_error": "In our tests on 28 metals, its plasma frequencies missed the measured ones by 13% in the median and were mostly too high, most of all in the magnets Fe and FeSn, at 1.7 and 2.6 times the measured."}, "notes": ["BoltzTraP2 interpolated the bands from 182 irreducible k-points. The sums over the Fermi surface are at 300 K, without spin–orbit coupling. The plasma frequency is Drude's, unscreened. All electrons are taken to have one mean free path λ, which isn't calculated. Correlations that make electrons heavier are left out.", "The remaining notes are on the crystal's structure and ground state.", "Sm is calculated as trivalent, with its 4f electrons held in the core, so their moment and levels are left out. Its PAW file is pslibrary's, regenerated with an added f projector that was set by agreement with VASP.", "The ground state's values with spin–orbit coupling are our DFT code's without it, plus the changes that VASP finds in r²SCAN, since our DFT code can't add it with our PAW files that hold 4f electrons in the core."], "structure": {"cell": {"a": 9.714}, "sites": [["Sm", "6c", 0.25, 0, 0.5], ["Rh", "8e", 0.25, 0.25, 0.25], ["Sn", "2a", 0, 0, 0], ["Sn", "24k", 0, 0.1532, 0.3076]], "relaxed_in": "r²SCAN", "starting_structure": "a measured one from the Crystallography Open Database"}, "values": {"plasma_frequency_eV": 1.96, "rms_fermi_velocity_1e5_m_per_s": 3.39, "resistivity_times_mean_free_path_1e-16_ohm_m2": 46.4}, "ground_state": {"method": "r²SCAN", "program": "our DFT code", "energy_above_hull_meV_per_atom": 0, "magnetic_order_without_4f_moments": "none"}, "notes_on_the_results": {"notes": ["On their own k-mesh, these sums have 0.29 states per eV and atom at the Fermi level."]}, "run_times": {"this_property": ["Our DFT code, r²SCAN single point with band energies, 9 runs (40 atoms, 54 k-points): from 16 s (bands at 10 k-points) to 5.4 min (bands at 320 k-points) on 16 vCPUs, summing to 23 min.", "BoltzTraP2, band interpolation and Boltzmann transport, 5 runs (40 atoms): from 1 s (10 bands, 10 irreducible k-points) to 3 s (11 bands, 182 irreducible k-points) on 4 vCPUs (AMD EPYC), summing to 9 s.", "Together these used 6.2 vCPU-hours."]}}